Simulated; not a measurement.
{"material": "Mo₅Si₃ on InGaAs₂(001)", "family": "metallic compounds on III–V and II–VI semiconductors", "design": {"semiconductor": "InGaAs2", "face": "(001)", "contact": "Mo5Si3"}, "name": "Mo₅Si₃ on InGaAs₂(001)", "semiconductor": "InGaAs2", "semiconductor_face": "(001)", "contact": "Mo5Si3", "contact_structure": "relaxed from COD 1537674", "contact_space_group": "I4/mcm", "spin": "none, so any magnetic order is left out", "terminating_element": null, "segregated_element": null, "method": "Periodic cells of alternating semiconductor and contact, each with two interfaces and its own orientation of the contact, which takes the strain. The learned potential PET-MAD chose each cell's endings and arrangement. Our DFT code then relaxed all but the semiconductor's middle in r²SCAN (PAW, 480 eV). A barrier joins r²SCAN's Fermi level to the bulk's HSE06 band edges through the electrostatic potential in that middle, with spin–orbit coupling in the valence edge. It and the interface energy are means of the cell's two interfaces. The interface energy is against the bulk semiconductor and the strained contact, whose strain energy is the learned potential's, at the chemical potentials given, which are in the middle of any range that is left free, and against the pure element for any added atoms. That with no reservoir has each cell at the potentials that favour it least, of those that the two crystals allow with the difference between the two mixed elements held as given. A relaxation has settled once its forces are under 0.12 eV/Å and the next step promises under 0.03 eV, or once they are under 0.35 eV/Å and two steps have gained under 0.03 eV.", "check_against_measurements": {"summary": "This method failed its comparison with measurements on such contacts. Against 47 published barriers of cleanly laid contacts on III–V crystals, nearly all pure metals and two on an antimony-covered face, it was 0.30 eV off (root mean square), and 0.19 eV too low on average. The difference between two contacts on one crystal was 0.22 eV off, which is worse than the 0.17 eV of predicting none, though the difference between two semiconductors under one metal did beat that. These compounds, the ordered alloys and interface energies are unchecked. So these values are this method's, and aren't known to be a real contact's.", "properties": {}}, "notes": ["with one cell, the barrier is that of the arrangement found, and another search could give a different one", "arsenic's chemical potential is against its layers as r²SCAN relaxed them, which lie much further apart than in grey arsenic", "every interface is clean and at 0 K; the search lets the outer 3 to 4 Å of each crystal mix, which for a reactive metal can take up most or all of the contact, as that may be only 11 Å thick", "the search is short and can miss the lowest arrangement, and the barriers have no image lowering or band bending", "the k-mesh is shifted to leave out the zone's centre, so states at a band's very edge aren't sampled; a negative barrier means that the Fermi level lies in the band, and its size is rough", "VASP supplied the band edges' small steps from the k-mesh to the true extrema, and the spin–orbit shift", "the two mixed elements' chemical potentials differ as the energies of formation of InAs and GaAs do, or as nearly as the contact allows", "InGaAs₂ is an ordered crystal, which stands for the alloy with equal parts"], "caution": "Some of these results are doubtful; see the notes after them.", "electron_barrier_eV": -0.01, "hole_barrier_eV": 0.53, "hse06_band_gap_eV": 0.52, "interface_energy_J_per_m2": 1.36, "interface_energy_with_no_reservoir_J_per_m2": 1.65, "values_are": "means over the cells", "cells_without_a_result": 0, "barrier_standard_error_eV": 0.14, "barrier_standard_error_is": "from the 0.14 eV by which such a contact's cells usually scatter", "chemical_potentials_against_the_elements_eV": {"In": -0.36, "Ga": -0.49, "As": -0.36, "Mo": -0.32, "Si": -0.53}, "cells": [{"contact_face": "(100)", "contact_strains_percent": [-3.6, -5.1], "area_angstrom2": 86.3, "formula": "As45Ga20In20Mo51Si28", "electron_barrier_eV": -0.01, "hole_barrier_eV": 0.53, "interface_energy_J_per_m2": 1.36, "k_mesh": [4, 4, 1], "largest_force_eV_per_angstrom": 0.051, "relaxation_settled": true, "thickest_mixed_layer_angstrom": 0.0, "contact_atoms": 79, "contact_atoms_over_3.6_angstrom_from_the_semiconductors": 48, "structure_from_the_learned_potential": {"lattice_angstrom": [[4.154, 8.308, 0.0], [-8.308, 4.154, 0.0], [4.056, 2.629, 37.479]], "species": ["Mo", "Mo", "Mo", "Mo", "Si", "Si", "Si", "Si", "Mo", "Mo", "Mo", "Mo", "Mo", "Mo", "Mo", "Si", "Si", "Si", "Si", "Mo", "Mo", "Mo", "Mo", "As", "As", "As", "As", "In", "As", "In", "In", "In", "In", "As", "As", "As", "As", "As", "Ga", "Ga", "Ga", "Ga", "Ga", "As", "As", "As", "As", "As", "In", "In", "In", "In", "In", "As", "As", "As", "As", "As", "Ga", "Ga", "Ga", "Ga", "Ga", "As", "As", "As", "As", "As", "In", "In", "In", "In", "In", "As", "As", "As", "As", "As", "Ga", "Ga", "Ga", "Ga", "Ga", "As", "As", "As", "As", "As", "In", "In", "In", "In", "In", "As", "As", "As", "As", "As", "Ga", "Ga", "Ga", "Ga", "As", "Ga", "As", "As", "As", "As", "Mo", "Mo", "Mo", "Mo", "Si", "Si", "Si", "Si", "Mo", "Mo", "Mo", "Mo", "Mo", "Mo", "Mo", "Mo", "Si", "Si", "Si", "Si", "Mo", "Mo", "Mo", "Mo", "Mo", "Mo", "Mo", "Mo", "Si", "Si", "Si", "Si", "Mo", "Mo", "Mo", "Mo", "Mo", "Mo", "Mo", "Mo", "Si", "Si", "Si", "Si", "Mo", "Mo", "Mo", "Mo", "Si", "Si", "Si", "Si", "Mo", "Mo", "Mo", "Mo"], "cartesian_positions_angstrom": [[-1.308, 7.169, -15.802], [-5.464, 9.262, -15.792], [-2.771, 9.489, -15.795], [1.386, 7.392, -15.781], [-2.538, 5.071, -15.314], [-6.519, 7.129, -15.228], [-5.723, 3.273, -15.224], [-1.713, 1.216, -15.214], [-4.016, 7.05, -14.493], [0.135, 4.925, -14.444], [-0.085, 9.615, -14.464], [-4.19, 11.72, -14.424], [-2.194, 3.23, -13.744], [0.053, 2.101, -13.673], [-5.992, 5.159, -13.704], [-2.049, 8.321, -13.523], [2.111, 6.248, -13.507], [-4.124, 9.364, -13.387], [0.023, 7.283, -13.398], [-1.998, 5.901, -12.982], [-6.123, 8.053, -12.7], [-2.127, 10.673, -12.785], [2.021, 8.589, -12.735], [-3.802, 2.269, -12.18], [-4.367, 6.249, -12.12], [-0.372, 4.08, -12.035], [-7.915, 4.297, -12.043], [2.11, 6.266, -10.647], [-2.159, 9.646, -10.189], [-1.988, 6.778, -10.247], [-2.125, 1.275, -10.128], [-6.24, 7.177, -10.045], [-5.335, 4.13, -10.515], [-4.123, 10.322, -8.802], [-0.149, 10.28, -8.675], [-0.045, 2.107, -8.7], [0.121, 6.247, -8.74], [-4.109, 6.344, -8.604], [-4.208, 4.202, -7.298], [-4.147, 8.36, -7.214], [0.086, 0.003, -7.371], [-0.064, 4.195, -7.318], [0.027, 8.215, -7.248], [-6.239, 4.15, -5.925], [2.038, 4.166, -5.93], [2.148, 8.302, -5.962], [-2.119, 4.151, -5.947], [-2.053, 8.307, -5.897], [-2.077, 10.385, -4.323], [-6.231, 6.231, -4.323], [2.077, 6.231, -4.323], [-2.077, 2.077, -4.323], [-2.077, 6.231, -4.323], [-4.154, 2.077, -2.726], [-4.154, 6.231, -2.726], [-4.154, 10.385, -2.726], [0.0, 2.077, -2.726], [0.0, 6.231, -2.726], [-4.154, 4.154, -1.363], [-4.154, 8.308, -1.363], [0.0, 0.0, -1.363], [0.0, 4.154, -1.363], [0.0, 8.308, -1.363], [-6.231, 4.154, 0.0], [2.077, 4.154, 0.0], [2.077, 8.308, 0.0], [-2.077, 4.154, 0.0], [-2.077, 8.308, 0.0], [-2.077, 10.385, 1.597], [-6.231, 6.231, 1.597], [2.077, 6.231, 1.597], [-2.077, 2.077, 1.597], [-2.077, 6.231, 1.597], [-4.154, 2.077, 3.195], [-4.154, 6.231, 3.195], [-4.154, 10.385, 3.195], [0.0, 2.077, 3.195], [0.0, 6.231, 3.195], [-4.154, 4.154, 4.557], [-4.154, 8.308, 4.557], [0.0, 0.0, 4.557], [0.0, 4.154, 4.557], [0.0, 8.308, 4.557], [-6.221, 4.187, 5.945], [2.07, 4.219, 5.926], [2.083, 8.279, 5.886], [-2.074, 4.151, 5.959], [-2.09, 8.245, 5.939], [-1.985, 2.02, 7.472], [-2.146, 10.365, 7.464], [-6.231, 6.318, 7.508], [2.027, 6.282, 7.58], [-2.019, 6.188, 7.617], [0.024, 9.953, 8.875], [-4.157, 10.664, 9.122], [-4.18, 6.51, 9.183], [0.031, 2.026, 9.164], [0.009, 6.066, 9.3], [-4.14, 8.654, 10.465], [-0.07, 8.181, 10.621], [-0.09, 3.951, 10.637], [-7.752, 4.308, 10.751], [-5.11, 5.009, 10.902], [-4.11, 2.794, 10.975], [-2.499, 9.769, 12.182], [-5.983, 8.017, 12.175], [1.832, 7.715, 12.268], [-1.858, 5.84, 12.276], [0.0, 9.546, 13.018], [-4.356, 6.068, 13.154], [-4.079, 11.678, 13.179], [-0.159, 4.028, 13.195], [-0.066, 1.615, 13.684], [-2.154, 2.624, 13.686], [-4.239, 3.644, 13.786], [-6.298, 4.714, 13.79], [-0.066, 6.792, 13.985], [-2.147, 7.826, 14.003], [2.012, 5.756, 14.005], [-4.22, 8.867, 14.032], [-6.4, 7.091, 14.683], [-2.278, 4.999, 14.698], [2.12, 8.591, 14.708], [-2.034, 10.631, 14.724], [-0.382, 8.742, 15.57], [-4.559, 10.817, 15.618], [0.256, 4.863, 15.62], [-3.88, 6.931, 15.629], [-7.646, 4.634, 16.066], [-0.802, 2.724, 16.065], [-3.477, 2.55, 16.086], [-4.954, 4.808, 16.09], [1.288, 6.914, 16.67], [-2.863, 8.988, 16.677], [-5.574, 8.76, 16.675], [-1.411, 6.692, 16.664], [2.353, 9.032, 17.208], [-1.805, 11.112, 17.217], [-6.637, 6.642, 17.21], [-2.476, 4.571, 17.21], [-4.322, 11.26, 18.111], [-0.172, 9.186, 18.093], [0.04, 4.407, 18.108], [-4.117, 6.49, 18.121], [-0.064, 1.604, 18.874], [-4.219, 3.688, 18.876], [-2.143, 2.645, 18.865], [-6.298, 4.722, 18.881], [2.012, 5.756, 18.884], [-2.15, 7.836, 18.884], [-0.069, 6.797, 18.875], [-4.222, 8.875, 18.904], [1.911, 8.144, 19.659], [-2.246, 10.226, 19.684], [-2.041, 5.448, 19.689], [-6.19, 7.522, 19.699], [-0.421, 3.506, 20.539], [-4.571, 5.602, 20.559], [0.288, 10.085, 20.526], [-3.871, 12.155, 20.552], [0.664, 5.63, 21.066], [-3.499, 7.724, 21.122], [-0.811, 7.949, 21.058], [-4.934, 10.019, 21.108]]}, "structure_relaxed_in_r2scan": {"lattice_angstrom": [[4.154, 8.308, 0.0], [-8.308, 4.154, 0.0], [4.065, 2.641, 37.567]], "species": ["Mo", "Mo", "Mo", "Mo", "Si", "Si", "Si", "Si", "Mo", "Mo", "Mo", "Mo", "Mo", "Mo", "Mo", "Si", "Si", "Si", "Si", "Mo", "Mo", "Mo", "Mo", "As", "As", "As", "As", "In", "As", "In", "In", "In", "In", "As", "As", "As", "As", "As", "Ga", "Ga", "Ga", "Ga", "Ga", "As", "As", "As", "As", "As", "In", "In", "In", "In", "In", "As", "As", "As", "As", "As", "Ga", "Ga", "Ga", "Ga", "Ga", "As", "As", "As", "As", "As", "In", "In", "In", "In", "In", "As", "As", "As", "As", "As", "Ga", "Ga", "Ga", "Ga", "Ga", "As", "As", "As", "As", "As", "In", "In", "In", "In", "In", "As", "As", "As", "As", "As", "Ga", "Ga", "Ga", "Ga", "As", "Ga", "As", "As", "As", "As", "Mo", "Mo", "Mo", "Mo", "Si", "Si", "Si", "Si", "Mo", "Mo", "Mo", "Mo", "Mo", "Mo", "Mo", "Mo", "Si", "Si", "Si", "Si", "Mo", "Mo", "Mo", "Mo", "Mo", "Mo", "Mo", "Mo", "Si", "Si", "Si", "Si", "Mo", "Mo", "Mo", "Mo", "Mo", "Mo", "Mo", "Mo", "Si", "Si", "Si", "Si", "Mo", "Mo", "Mo", "Mo", "Si", "Si", "Si", "Si", "Mo", "Mo", "Mo", "Mo"], "cartesian_positions_angstrom": [[-1.325, 7.15, -15.815], [-5.493, 9.209, -15.796], [-2.763, 9.504, -15.805], [1.388, 7.432, -15.786], [-2.578, 5.063, -15.338], [-6.593, 7.107, -15.253], [-5.687, 3.268, -15.265], [-1.654, 1.232, -15.246], [-4.056, 7.034, -14.516], [0.126, 4.921, -14.467], [-0.054, 9.62, -14.453], [-4.204, 11.713, -14.431], [-2.175, 3.218, -13.807], [0.043, 2.111, -13.604], [-6.049, 5.153, -13.779], [-2.056, 8.314, -13.56], [2.099, 6.23, -13.511], [-4.136, 9.347, -13.358], [0.009, 7.267, -13.369], [-2.022, 5.903, -13.012], [-6.144, 8.046, -12.67], [-2.115, 10.68, -12.873], [2.025, 8.584, -12.798], [-3.771, 2.331, -12.171], [-4.424, 6.18, -12.164], [-0.39, 4.134, -12.036], [-7.941, 4.263, -12.029], [2.118, 6.212, -10.646], [-2.132, 9.643, -10.158], [-1.976, 6.785, -10.27], [-2.181, 1.216, -10.137], [-6.211, 7.128, -10.01], [-5.526, 4.132, -10.496], [-4.11, 10.321, -8.78], [-0.14, 10.253, -8.632], [-0.074, 2.103, -8.703], [0.125, 6.225, -8.722], [-4.06, 6.364, -8.568], [-4.185, 4.21, -7.31], [-4.126, 8.363, -7.19], [0.104, 0.007, -7.384], [-0.074, 4.173, -7.32], [0.038, 8.193, -7.23], [-6.222, 4.152, -5.925], [2.036, 4.161, -5.929], [2.161, 8.302, -5.956], [-2.114, 4.152, -5.933], [-2.034, 8.31, -5.87], [-2.077, 10.385, -4.323], [-6.231, 6.231, -4.323], [2.077, 6.231, -4.323], [-2.077, 2.077, -4.323], [-2.077, 6.231, -4.323], [-4.154, 2.077, -2.726], [-4.154, 6.231, -2.726], [-4.154, 10.385, -2.726], [0.0, 2.077, -2.726], [0.0, 6.231, -2.726], [-4.154, 4.154, -1.363], [-4.154, 8.308, -1.363], [0.0, 0.0, -1.363], [0.0, 4.154, -1.363], [0.0, 8.308, -1.363], [-6.231, 4.154, 0.0], [2.077, 4.154, 0.0], [2.077, 8.308, 0.0], [-2.077, 4.154, 0.0], [-2.077, 8.308, 0.0], [-2.077, 10.385, 1.597], [-6.231, 6.231, 1.597], [2.077, 6.231, 1.597], [-2.077, 2.077, 1.597], [-2.077, 6.231, 1.597], [-4.154, 2.077, 3.195], [-4.154, 6.231, 3.195], [-4.154, 10.385, 3.195], [0.0, 2.077, 3.195], [0.0, 6.231, 3.195], [-4.154, 4.154, 4.557], [-4.154, 8.308, 4.557], [0.0, 0.0, 4.557], [0.0, 4.154, 4.557], [0.0, 8.308, 4.557], [-6.221, 4.201, 5.928], [2.067, 4.22, 5.918], [2.08, 8.286, 5.873], [-2.071, 4.154, 5.942], [-2.093, 8.243, 5.924], [-1.988, 2.027, 7.463], [-2.155, 10.372, 7.434], [-6.267, 6.321, 7.516], [2.024, 6.29, 7.561], [-2.002, 6.187, 7.608], [0.006, 9.994, 8.847], [-4.161, 10.705, 9.078], [-4.181, 6.489, 9.14], [0.004, 2.002, 9.174], [0.022, 6.092, 9.299], [-4.151, 8.654, 10.38], [-0.07, 8.227, 10.604], [-0.053, 3.959, 10.616], [-7.709, 4.295, 10.758], [-5.092, 5.06, 10.913], [-4.156, 2.818, 10.972], [-2.536, 9.779, 12.135], [-5.944, 8.027, 12.15], [1.847, 7.734, 12.238], [-1.894, 5.809, 12.26], [-0.008, 9.544, 12.991], [-4.346, 6.066, 13.202], [-4.086, 11.67, 13.17], [-0.147, 4.055, 13.188], [-0.064, 1.615, 13.706], [-2.148, 2.619, 13.666], [-4.231, 3.634, 13.793], [-6.299, 4.696, 13.794], [-0.065, 6.788, 13.948], [-2.149, 7.825, 13.974], [2.015, 5.764, 13.978], [-4.205, 8.872, 14.01], [-6.394, 7.109, 14.686], [-2.254, 5.007, 14.727], [2.101, 8.574, 14.706], [-2.04, 10.599, 14.735], [-0.38, 8.721, 15.563], [-4.572, 10.797, 15.614], [0.281, 4.897, 15.622], [-3.866, 6.972, 15.642], [-7.65, 4.622, 16.067], [-0.785, 2.753, 16.071], [-3.48, 2.542, 16.117], [-4.941, 4.833, 16.089], [1.306, 6.938, 16.701], [-2.842, 9.021, 16.711], [-5.586, 8.748, 16.697], [-1.418, 6.686, 16.692], [2.369, 9.054, 17.241], [-1.787, 11.137, 17.256], [-6.641, 6.63, 17.247], [-2.48, 4.563, 17.256], [-4.307, 11.273, 18.114], [-0.166, 9.187, 18.114], [0.036, 4.397, 18.111], [-4.129, 6.478, 18.117], [-0.059, 1.61, 18.918], [-4.217, 3.691, 18.921], [-2.137, 2.65, 18.907], [-6.295, 4.727, 18.933], [2.019, 5.76, 18.913], [-2.152, 7.83, 18.916], [-0.066, 6.791, 18.904], [-4.219, 8.874, 18.935], [1.917, 8.165, 19.721], [-2.242, 10.239, 19.757], [-2.049, 5.429, 19.762], [-6.193, 7.511, 19.778], [-0.428, 3.507, 20.589], [-4.574, 5.575, 20.607], [0.308, 10.099, 20.575], [-3.868, 12.189, 20.595], [0.663, 5.632, 21.104], [-3.507, 7.693, 21.166], [-0.803, 7.955, 21.086], [-4.927, 10.062, 21.143]]}}], "notes_on_the_results": {"notes": ["in cell 1 the two interfaces together are rich in the semiconductor's anions, as the search could choose among a face's endings and add atoms; a real contact with fewer to draw on could have another barrier", "at electron barriers under 0.17 eV the Fermi level is inside r²SCAN's own conduction band, whose electrons may hold the barrier up", "the search could add or remove atoms at the chemical potentials given, as if from a reservoir, and the interface energy includes what that gained; had the two crystals been their only source, with pure elements left over or the alloy's proportions shifted, the same cells would give 1.65 J/m², or less if those elements reacted in turn", "along (001) this ordered alloy is a stack of pure planes, and the search tried only three of each face's four endings, so which parent compound's layer meets the contact, and a surplus of up to a plane, may come from that limit or from only a slight preference", "the calculated gap is 0.2 to 0.4 eV narrower than the measured one"]}, "run_times": ["structure search with the learned potential PET-MAD (164 atoms): 1,183 s on 16 vCPUs (AMD EPYC).", "r²SCAN relaxation in our DFT code (164 atoms): 366 s on 16 vCPUs (Intel Xeon).", "r²SCAN single point in our DFT code (164 atoms): 335 s on 60 vCPUs (AMD EPYC)."]}